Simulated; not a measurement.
{"formula": "Ce3IrI3", "space_group": "I4_132", "property": "a calculation that gave no result", "of": {"calculation": "a calculation of field gradients", "settings": {"element": "Ir", "spin_orbit": false}}, "method": {"name": "a calculation of field gradients, for the crystal as relaxed in r²SCAN+rVV10", "program": "dft"}, "notes": ["The remaining notes are on the crystal's structure and ground state.", "r²SCAN leaves the 4f electron of trivalent Ce at the Fermi level, which can make an insulator a metal. A partly filled 4f shell has several states in r²SCAN, and a calculation can end in one that is up to 0.1 eV per atom above the lowest.", "Without a U, r²SCAN+rVV10 can turn an insulating oxide or halide with moments into a metal.", "r²SCAN+rVV10 can give a metal moments that are too large, or that the real one lacks, and can choose the wrong order."], "caution": "The crystal's structure or ground state is in some doubt; see the notes after the results.", "structure": {"cell": {"a": 12.413}, "sites": [["Ce", "24g", 0.125, 0.1044, 0.3544], ["Ir", "8a", 0.125, 0.125, 0.125], ["I", "24h", 0.125, 0.3862, 0.8638]], "relaxed_in": "r²SCAN+rVV10", "starting_structure": "a calculated one from the Materials Project"}, "ground_state": {"method": "r²SCAN+rVV10", "program": "dft", "energy_above_hull_meV_per_atom": 0, "magnetic_order": "ferrimagnetic", "kind_of_order_is_decided_in_this_method": false}, "notes_on_the_results": {"notes": ["It was stopped before it finished.", "The remaining notes are on the crystal's structure and ground state.", "The magnetic order is undecided, since the lowest states are too close to rank with confidence.", "Relaxing the crystal in its magnetic order failed or led to another order, so its structure is not its own minimum.", "The ground state leaves out spin–orbit coupling, which would change its few states at the Fermi level."]}, "run_times": {"this_calculation": ["r²SCAN+rVV10 single point with electric field gradients, with its SCF unconverged, 4 runs (28 atoms, spin-polarised, 800 eV cutoff): from 55 min (4×4×4 k-mesh) to 3.9 h (5×5×5 k-mesh) on 32 vCPUs (Intel Xeon), summing to 8.7 h.", "r²SCAN+rVV10 single point with electric field gradients, out of memory (28 atoms, 4×4×4 k-mesh, spin-polarised, 800 eV cutoff): 2 s on 16 vCPUs (Intel Xeon).", "r²SCAN+rVV10 single point with electric field gradients, out of memory (28 atoms, 5×5×5 k-mesh, spin-polarised, 800 eV cutoff): 3 s on 32 vCPUs (Intel Xeon).", "Together these used 277 vCPU-hours."]}}